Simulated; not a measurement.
{"formula": "NaInGa2Br8", "space_group": "P-3", "property": "effective masses", "method": {"name": "r²SCAN+rVV10 without spin–orbit coupling or phonons, as the bare bands' conductivity masses, averaged over each edge's carriers at 300 K", "program": "The DFT code and BoltzTraP2 26.3.1", "known_error": "We have no test on bands as narrow as its holes', whose masses depend strongly on the functional, and whose real carriers often hop as small polarons, while in our tests the electrons' masses of 12 semiconductors were 8% off HSE06's."}, "notes": ["A carrier's mass is the harmonic mean over directions.", "The distance to the next band is the least at one k-point, among the states within 0.1 eV of the edge.", "Spin–orbit coupling on its heavy atoms can change the masses markedly.", "Coordinates of k are in the reciprocal axes of the conventional cell.", "The remaining notes are on the crystal's structure and ground state.", "The gap of a halide in r²SCAN+rVV10 is typically 25 to 35% too narrow, by our tests."], "values": {"electron_mass_mₑ": 0.69, "electron_masses_by_direction_mₑ": {"in the ab plane": 0.58, "along c": 1.1}, "electron_density_of_states_mass_mₑ": 0.67, "effective_density_of_conduction_states_at_300_K_per_cm3": 1.4e+19, "conduction_bottom_at": "Γ", "distance_to_the_next_conduction_band_eV": 0.31, "hole_mass_mₑ": 3.8, "hole_masses_by_direction_mₑ": {"in the ab plane": 2.7, "along c": 19}, "hole_density_of_states_mass_mₑ": 11, "effective_density_of_valence_states_at_300_K_per_cm3": 8.6e+20, "valence_top_at": "near k = (0.31, −0.02, 0.47)", "distance_to_the_next_valence_band_eV": 0.01}, "structure": {"cell": {"a": 6.656, "c": 9.758}, "sites": [["Na", "1a", 0, 0, 0], ["In", "1b", 0, 0, 0.5], ["Ga", "2d", "1/3", "2/3", 0.2598], ["Br", "2d", "1/3", "2/3", 0.4983], ["Br", "6g", -0.0051, 0.3361, 0.1867]], "relaxed_in": "r²SCAN+rVV10", "starting_structure": "a calculated one from the Alexandria database"}, "ground_state": {"method": "r²SCAN+rVV10", "program": "dft", "energy_above_hull_meV_per_atom": 11, "magnetic_order": "none"}, "run_times": {"this_property": ["r²SCAN+rVV10 single point with band energies, 5 runs (12 atoms, 24 k-points): from 7 s (bands at 38 k-points) to 48 s (bands at 267 k-points) on 16 vCPUs (Intel Xeon), summing to 1.8 min.", "r²SCAN+rVV10 single point with band energies (12 atoms, 24 k-points, bands at 1 k-point): 11 s on 4 vCPUs (Intel Xeon).", "BoltzTraP2, band interpolation and Boltzmann transport (12 atoms, 9 bands, 535 irreducible k-points): 4 s on 4 vCPUs (AMD EPYC).", "Together these used 30 vCPU-minutes."]}}